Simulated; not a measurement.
{"material": "TiCuSi", "space_group": "Pnma (62)", "method": "Plane-wave PAW DFT in our DFT code, on a perfect, fully ordered crystal, which may really be disordered, or stable only at another pressure or temperature. The main method, r²SCAN, relaxed it at 0 K within its space group, and searched its primitive cell for a lower electronic or magnetic state. Its Fermi surface is in r²SCAN, PBEsol, LAK (the meta-GGA of Lebeda, Aschebrock and Kümmel) and HSE06, all from that structure and any moments, with no further search. Spin–orbit coupling is left out unless it's named. The interpolated bands were cut into sheets at a row of energies, for a thermal mean at 295 K, and Chambers's formula was summed over the electrons' semiclassical orbits on them, without magnetic breakdown. Except in any section on phonons, the scattering isn't calculated. Every state is assumed to have either the same mean free path λ or the same relaxation time, whose size then cancels from the weak-field Hall coefficient.", "definitions": "The Hall tensor R is that of E = (R B) × J, and is negative for electrons. Its mean is a third of its trace. The Hall density is 1/|eR|, from that mean, and counts the carriers only for a single round pocket. ρλ is the resistivity times an equal path, and its mean is that of the mean conductivity. The Hall mobility is the size of the mean R over the mean resistivity, so in an anisotropic metal it mixes directions. It's left out where the anisotropy is extreme, or puts it above the mobility for every choice of axes. The ballistic conductance is per area of the named plane. x lies along a, y in the plane of a and b, and z at right angles to both.", "tests": "Our tests, as shares of a Hall tensor's largest component (or of 0.5e-10 m³/C, if that is more), for assumed scattering: in the main method, finer meshes and sheets moved about 4,000 metals' tensors at 0 K by a median 0.3%, about one in 100 by over 10%, and the worst by 56%. Our own sum over the triangles stands in for the orbits where the usual sheets failed, where ρλ differs over tenfold between directions, or where the tensors at 0 and 295 K lie very far apart. In PBEsol, VASP with BoltzTraP2 repeated 131 cells of up to 8 atoms within a median 2.5% for equal paths and 5% for equal times, though a tenth were over about 20% off, and the worst 73%. The finer settings moved the mean transverse magnetoresistance at 100 T nm by a median 0.3% of itself and up to 20%, where it's over 0.001%. HSE06's k-mesh is twice as coarse as the others', and neither it nor the phonons' meshes were tested.", "lab_check": "Our Hall coefficients missed their lab check, which was fixed beforehand for equal paths. In 15 nonmagnetic compounds at room temperature, two of them silicides and none an aluminide, the main method's differed from the measured ones by a median 59%, with one sign wrong, and 5 of 14 elements' signs were wrong too. For equal times the compounds' differed by 57%, with no sign wrong. With the phonons' own scattering they differed by 39%, with no sign wrong, in the 14 that gave a value. Most of the measurements are of films or were read off figures, and three doubtful ones were left out. Other studies of three of our worst misses, which we looked for only afterwards, differ from those used by up to tenfold and lie nearer to ours, so these figures may overstate our errors up to twofold.", "series": ["Crystals in Pnma with 4 Cu, 4 Si and 4 X in the primitive cell: Hall coefficients", "Crystals in Pnma with 4 Si, 4 Ti and 4 X in the primitive cell: Hall coefficients"], "doubts": ["Some of these results are doubtful; see the notes after them."], "with_the_phonons'_scattering": "Its phonons weren't calculated, so its stability is unchecked too.", "Hall_coefficient_at_295_K_for_assumed_scattering_1e-10_m3_C": {"r²SCAN": {"equal_mean_free_paths": {"field along a": 1.73, "field along b": 5.38, "field along c": 1.23, "mean": 2.78}, "equal_relaxation_times": {"field along a": 0.712, "field along b": 5.46, "field along c": 2.86, "mean": 3.01}}, "PBEsol": {"equal_mean_free_paths": {"field along a": 2.24, "field along b": 5.64, "field along c": 0.875, "mean": 2.92}, "equal_relaxation_times": {"field along a": 0.752, "field along b": 5.76, "field along c": 2.61, "mean": 3.04}}, "LAK": {"equal_mean_free_paths": {"field along a": 1.95, "field along b": 5.47, "field along c": 1.43, "mean": 2.95}, "equal_relaxation_times": {"field along a": 0.79, "field along b": 5.39, "field along c": 2.96, "mean": 3.05}}, "HSE06": {"equal_mean_free_paths": {"field along a": 1.08, "field along b": 5.45, "field along c": 1.89, "mean": 2.81}, "equal_relaxation_times": {"field along a": 1.43, "field along b": 5.4, "field along c": 3.27, "mean": 3.37}}}, "its_mean_for_equal_paths": {"sign": "All 4 methods with a value have it positive, though they share that assumption.", "range_across_methods_1e-10_m3_C": 0.17, "as_percent_of_their_mean_size": 5.9}, "from_that_mean": {"r²SCAN": {"sign": "as of holes", "Hall_density_1e22_per_cm3": 2.24, "Hall_density_per_atom": 0.305, "Hall_mobility_for_each_nm_of_path_cm2_V_s": 1.5}, "PBEsol": {"sign": "as of holes", "Hall_density_1e22_per_cm3": 2.14, "Hall_density_per_atom": 0.291, "Hall_mobility_for_each_nm_of_path_cm2_V_s": 1.59}, "LAK": {"sign": "as of holes", "Hall_density_1e22_per_cm3": 2.12, "Hall_density_per_atom": 0.287, "Hall_mobility_for_each_nm_of_path_cm2_V_s": 1.59}, "HSE06": {"sign": "as of holes", "Hall_density_1e22_per_cm3": 2.22, "Hall_density_per_atom": 0.302, "Hall_mobility_for_each_nm_of_path_cm2_V_s": 1.46}}, "by_band_in_r²SCAN_for_equal_paths": {"about": "The bands near the Fermi level, upwards in energy, but for those with next to no part. Two that a screw axis sticks together on a face of the zone count as one.", "bands": [{"percent_of_the_conductivity": 54.4, "part_of_the_mean_Hall_coefficient_1e-10_m3_C": 5.32}, {"percent_of_the_conductivity": 45.6, "part_of_the_mean_Hall_coefficient_1e-10_m3_C": -2.54}]}, "magnetoresistance": {"about": "The rise of the resistivity in a field, in % and to no finer than 0.001, for equal paths. It depends only on the field times the path. A mean is over fields and currents along x, y and z. These values have no lab check.", "transverse_mean": {"r²SCAN": {"100 T nm": 1.6, "1000 T nm": 44.0}, "PBEsol": {"100 T nm": 1.5, "1000 T nm": 44.0}, "LAK": {"100 T nm": 1.5, "1000 T nm": 44.0}, "HSE06": {"100 T nm": 1.6, "1000 T nm": 47.0}}, "longitudinal_mean": {"r²SCAN": {"100 T nm": 0.98, "1000 T nm": 27.0}, "PBEsol": {"100 T nm": 0.92, "1000 T nm": 26.0}, "LAK": {"100 T nm": 0.96, "1000 T nm": 27.0}, "HSE06": {"100 T nm": 1.1, "1000 T nm": 29.0}}, "in_r²SCAN_at_100_T_nm": {"field along x": {"current along x": 0.43, "current along y": 1.3, "current along z": 1.4}, "field along y": {"current along x": 1.1, "current along y": 1.3, "current along z": 1.6}, "field along z": {"current along x": 1.5, "current along y": 2.5, "current along z": 1.2}}}, "Fermi_surface": {"r²SCAN": {"rho_lambda_1e-16_ohm_m2": {"along a": 13.0, "along b": 23.8, "along c": 23.4, "mean": 18.5}, "mean_speed_1e5_m_s": 2.65, "ballistic_conductance_1e15_S_m2": {"(001)": 0.34, "(100)": 0.499, "(010)": 0.352, "(110)": 0.386, "(101)": 0.458, "(011)": 0.354, "(111)": 0.383}}, "PBEsol": {"rho_lambda_1e-16_ohm_m2": {"along a": 12.4, "along b": 24.8, "along c": 23.7, "mean": 18.4}, "mean_speed_1e5_m_s": 2.45, "ballistic_conductance_1e15_S_m2": {"(001)": 0.337, "(100)": 0.517, "(010)": 0.345, "(110)": 0.388, "(101)": 0.467, "(011)": 0.348, "(111)": 0.384}}, "LAK": {"rho_lambda_1e-16_ohm_m2": {"along a": 13.2, "along b": 23.1, "along c": 23.4, "mean": 18.5}, "mean_speed_1e5_m_s": 2.76, "ballistic_conductance_1e15_S_m2": {"(001)": 0.34, "(100)": 0.494, "(010)": 0.36, "(110)": 0.389, "(101)": 0.455, "(011)": 0.359, "(111)": 0.386}}, "HSE06": {"rho_lambda_1e-16_ohm_m2": {"along a": 14.4, "along b": 22.4, "along c": 24.0, "mean": 19.3}, "mean_speed_1e5_m_s": 3.62, "ballistic_conductance_1e15_S_m2": {"(001)": 0.332, "(100)": 0.459, "(010)": 0.361, "(110)": 0.38, "(101)": 0.43, "(011)": 0.356, "(111)": 0.377}}}, "at_0_K": {"Hall_coefficient_1e-10_m3_C": {"r²SCAN": {"equal_mean_free_paths": {"field along a": 2.44, "field along b": 5.73, "field along c": 1.34, "mean": 3.17}, "equal_relaxation_times": {"field along a": 1.79, "field along b": 5.82, "field along c": 2.97, "mean": 3.53}}}, "largest_change_of_a_component_with_finer_meshes_and_sheets_in_r²SCAN": {"equal_mean_free_paths": {"1e-10_m3_C": 0.021, "percent_of_the_largest_component": 0.4}, "equal_relaxation_times": {"1e-10_m3_C": 0.007, "percent_of_the_largest_component": 0.1}}}, "copper_calculated_likewise": {"Hall_coefficient_at_295_K_1e-10_m3_C": {"with_the_phonons'_scattering": {"r²SCAN": -0.399, "PBEsol": -0.389, "RPBE": -0.477}, "equal_mean_free_paths": {"r²SCAN": -0.357, "PBEsol": -0.358, "LAK": -0.35, "HSE06": -0.375}, "equal_relaxation_times": {"r²SCAN": -0.452, "PBEsol": -0.453, "LAK": -0.444, "HSE06": -0.472}}, "transverse_magnetoresistance_at_100_T_nm_percent": {"r²SCAN": 0.027, "PBEsol": 0.027, "LAK": 0.027, "HSE06": 0.028}}, "structure_in_r²SCAN": {"conventional_cell": {"lengths_A": [6.1722, 3.7275, 7.0854], "angles_deg": [90.0, 90.0, 90.0]}, "primitive_vectors_A": [[6.1722, 0.0, 0.0], [0.0, 3.7275, 0.0], [0.0, 0.0, 7.0854]], "fractional_sites": [["Ti", 0.0179, 0.25, 0.1835], ["Ti", 0.4821, 0.75, 0.6835], ["Ti", 0.9821, 0.75, 0.8165], ["Ti", 0.5179, 0.25, 0.3165], ["Cu", 0.1551, 0.25, 0.5683], ["Cu", 0.3449, 0.75, 0.0683], ["Cu", 0.8449, 0.75, 0.4317], ["Cu", 0.6551, 0.25, 0.9317], ["Si", 0.2687, 0.25, 0.8842], ["Si", 0.2313, 0.75, 0.3842], ["Si", 0.7313, 0.75, 0.1158], ["Si", 0.7687, 0.25, 0.6158]]}, "notes_on_the_results": {"doubts": ["In HSE06 the program warned of a possible lower state, with a gap or unpaired spins, though true metals can get that warning too. None was searched for."]}, "run_times": ["r²SCAN relaxation of the crystal, with a search for lower electronic states, in our DFT code (12 atoms): 292 s on 32 vCPUs (Intel Xeon).", "r²SCAN Fermi sheets at 295 K, with their orbits in a magnetic field, in our DFT code (12 atoms): 263 s on 16 vCPUs (Intel Xeon).", "r²SCAN Fermi sheets at 0 K, with their orbits in a magnetic field, in our DFT code, 2 runs (12 atoms): 50 to 114 s each on 16 vCPUs (Intel Xeon).", "PBEsol Fermi sheets at 295 K, with their orbits in a magnetic field, in our DFT code (12 atoms): 562 s on 16 vCPUs (Intel Xeon).", "LAK Fermi sheets at 295 K, with their orbits in a magnetic field, in our DFT code (12 atoms): 174 s on 16 vCPUs (Intel Xeon).", "HSE06 Fermi sheets at 295 K, with their orbits in a magnetic field, in our DFT code (12 atoms): 440 s on 16 vCPUs (Intel Xeon)."]}